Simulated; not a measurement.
{"formula": "Ti2VSe4", "space_group": "C2/m", "property": "relaxed structure and formation energy", "method": {"name": "r²SCAN", "program": "dft", "known_error": "On compounds other than oxides and halides in our tests, it missed measured formation enthalpies by 0.06 eV per atom and volumes by 1.6% on average. Its competing phases and elements may have used one too. Put on one zero, their energies agreed within 0.13 meV per atom in nine of ten, but about one magnetic run in fifty ended in another state."}, "notes": ["A learned potential took the relaxation's first steps, and DFT finished it. No distortion of lower symmetry was looked for, except any that an order of spins or orbitals brings, so the crystal may be unstable against one.", "The hull is built from a list of measured and predicted phases of these elements, in the same method. Most of those were relaxed by a learned potential and then loosely by DFT, which in a few left the potential's cell as it was.", "In our tests the cohesive energies of 22 transition metals missed by 0.4 eV per atom on average, and a compound carries its elements' errors in proportion.", "A label such as Se1 counts that element's sites, in the structure's order.", "The formation energy is relative to ω-Ti (lower in r²SCAN than its usual form), bcc V and trigonal Se.", "The relaxed crystal is itself among the listed phases, one from the Materials Project.", "Its gap is called direct or indirect in the zone of the magnetic cell, which is 4 times as large as the crystal's primitive cell and folds its bands.", "r²SCAN can choose the wrong magnetic order, or give one to a crystal that really has none."], "caution": "Some of these results are doubtful; see the notes after them.", "values": {"formation_energy_eV_per_atom": -1.294, "energy_above_hull_meV_per_atom": 0, "cohesive_energy_eV_per_atom": 4.74, "band_gap_eV": 0.12, "gap_is_direct": false, "least_direct_gap_eV": 0.19, "density_g_per_cm3": 5.49, "volume_Å3_per_atom": 19.98, "magnetic_order": "antiferromagnetic", "kind_of_order_is_decided_in_this_method": true, "net_moment_μB_per_formula_unit": 0.0, "dimensions_of_bonding": 3, "is_polar": false, "nearest_neighbours_Å": {"Ti–Se": 2.53, "V–Se": 2.58}, "neighbours": {"Ti": "6 Se at 2.53 to 2.73 Å, 1 V at 3.10 Å and 2 Ti at 3.28 Å [TiSe₆ octahedron, angles 82 to 100°]", "V": "6 Se (2 at 2.58 and 4 at 2.62 Å) and 2 Ti at 3.10 Å [VSe₆ octahedron, angles 87 to 93°]", "Se1": "3 Ti (1 at 2.53 and 2 at 2.55 Å) and 1 V at 2.58 Å", "Se2": "2 V at 2.62 Å and 3 Ti (2 at 2.66 and 1 at 2.73 Å)"}, "shortest_distances_of_other_pairs_Å": {"V–V": 3.61}, "lowest_mixture_of_other_formulas": [{"formula": "Ti3VSe6", "space_group": "R-3", "share_of_atoms": 0.476, "formation_energy_eV_per_atom": -1.299, "structure_is_from": "OQMD"}, {"formula": "Ti3Se4", "space_group": "P6_3/m", "share_of_atoms": 0.333, "formation_energy_eV_per_atom": -1.366, "structure_is_from": "the Materials Project"}, {"formula": "VSe", "space_group": "P6_3/mmc", "share_of_atoms": 0.191, "formation_energy_eV_per_atom": -1.059, "structure_is_from": "the Materials Project"}], "energy_above_that_mixture_meV_per_atom": -18}, "structure": {"cell": {"a": 13.615, "b": 3.606, "c": 6.385, "beta": 116.82}, "sites": [["Ti", "4i", 0.2539, 0, 0.2896], ["V", "2a", 0, 0, 0], ["Se", "4i", 0.115, 0, 0.4508], ["Se", "4i", 0.3665, 0, 0.028]], "relaxed_in": "r²SCAN", "before_relaxation": {"source": "a calculated one from the Materials Project", "space_group": "C2/m", "cell": {"a": 13.572, "b": 3.632, "c": 6.394, "beta": 116.97}, "sites": [["Ti", "4i", 0.2543, 0, 0.2908], ["V", "2a", 0, 0, 0], ["Se", "4i", 0.1145, 0, 0.452], ["Se", "4i", 0.3656, 0, 0.0261]]}}, "notes_on_the_results": {"notes": ["Through its 6 Se, Ti shares a face with 1 V, edges with 6 Ti, and corners with 6 V. Through its 6 Se, V shares faces with 2 Ti, edges with 2 V, and corners with 12 Ti.", "Learned potentials relaxed some other structures of this formula and put them higher, and DFT didn't calculate them, so one may still be lower. The nearest is in space group Cm, and is estimated to lie about 35 meV per atom higher.", "In its magnetic order, a distortion shifts atoms by up to 0.10 Å, which is averaged out in the structure that is given. Before that averaging, half of Ti has 6 Se at 2.53 to 2.79 Å and half has 6 Se at 2.53 to 2.68 Å; V has 6 Se at 2.58 to 2.65 Å.", "Calculated moments can open a gap as narrow as this crystal's in one that is really a metal, as r²SCAN's do in TaSe₂, though a real gap may also be wider."]}, "run_times": {"relaxation_and_ground_state": ["r²SCAN single point (7 atoms, 64 k-points, spin-polarised): 21 s on 4 vCPUs (AMD EPYC).", "r²SCAN single point (28 atoms, 120 k-points, spin-polarised, light settings): 5.2 min on 32 vCPUs (AMD EPYC).", "r²SCAN relaxation (7 atoms, 288 k-points, spin-polarised, 9 steps): 2.0 min on 16 vCPUs (AMD EPYC).", "r²SCAN single point (7 atoms, 384 k-points, light settings): 14 s on 4 vCPUs (AMD EPYC).", "r²SCAN single point, 23 runs (spin-polarised): from 9 s (7 atoms, 384 k-points, light settings) to 2.2 min (28 atoms, 192 k-points) on 16 vCPUs (AMD EPYC), summing to 11 min.", "r²SCAN single point, with its SCF unconverged (28 atoms, 120 k-points, spin-polarised, light settings): 8.8 min on 16 vCPUs (AMD EPYC).", "r²SCAN relaxation, 5 runs (spin-polarised): from 31 s (14 atoms, 160 k-points, 4 steps) to 2.1 min (28 atoms, 84 k-points, 7 steps) on 16 vCPUs, summing to 5.8 min.", "r²SCAN single point with band energies, 3 runs (28 atoms, 192 k-points, spin-polarised): from 1.9 min (bands at 30 k-points) to 3.1 min (bands at 156 k-points) on 16 vCPUs (AMD EPYC), summing to 7.1 min.", "Together these used 12 vCPU-hours."]}}